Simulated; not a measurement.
{"formula": "CoC4N2H4Cl2", "space_group": "Cmmm", "property": "band gap and magnetic moments under pressure", "method": {"name": "r²SCAN+rVV10, from cells of slightly less and more volume with the shape and atoms relaxed, at 0 K", "program": "dft", "known_error": "In our tests of r²SCAN on nine mostly stiff crystals without moments, the gap's dE/d ln V was on average 1.0 eV from the measured one and its dE/dP 7 meV per GPa, though a soft crystal's error per GPa can be many times that, and those tests say nothing of a magnet's slopes."}, "notes": ["Its molecules, chains or layers are only weakly bound to one another, so the modulus, and any slope per GPa, is rough.", "The remaining notes are on the crystal's structure and ground state.", "Without a U, the gap in r²SCAN+rVV10 of a compound with moments on an open d shell can be several times too narrow.", "r²SCAN+rVV10 can choose the wrong magnetic order, or give one to a crystal that really has none."], "caution": "Some of these results are doubtful; see the notes after them.", "structure": {"cell": {"a": 6.994, "b": 12.016, "c": 3.491}, "sites": [["Co", "2a", 0, 0, 0], ["C", "8p", 0.0989, 0.4051, 0], ["N", "4g", 0.3011, 0, 0], ["H", "8p", 0.178, 0.328, 0], ["Cl", "4j", 0, 0.1422, 0.5]], "relaxed_in": "r²SCAN+rVV10", "starting_structure": "a measured one from the Crystallography Open Database"}, "values": {"gap_slope_with_pressure_meV_per_GPa": -41.2, "gap_slope_with_log_volume_eV": 1.05, "least_direct_gap_slope_with_log_volume_eV": 1.05, "log_moment_slope_with_log_volume": -0.03, "hydrostatic_bulk_modulus_GPa": 25.6}, "ground_state": {"method": "r²SCAN+rVV10", "program": "dft", "energy_above_hull_meV_per_atom": 182, "band_gap_eV": 1.53, "magnetic_order": "antiferromagnetic"}, "notes_on_the_results": {"notes": ["With 2% less and more volume (steps of 0.02 in ln V), and the shape and atoms relaxed, in the same magnetic order, the pressure changes by +0.56 and −0.47 GPa, which is a bulk modulus of 25.6 GPa. Each 1% of volume changes a by 0.11%, b by 0.53% and c by 0.37%.", "The r²SCAN+rVV10 gap changes by −21 meV when squeezed and by +21 meV when stretched, so dE/d ln V is 1.05 eV and dE/dP is −41.2 meV per GPa.", "The gap stays direct, so the least direct gap has nearly the same slope.", "The integral of the spin density's size, which is 0.24 μB per atom, changes by +0.05% when squeezed and by −0.05% when stretched, so d ln m/d ln V is −0.03.", "Its elastic constants didn't settle whether the structure is mechanically stable, and these results are for it with its symmetry kept.", "The remaining notes are on the crystal's structure and ground state.", "In its magnetic order, a distortion strains the crystal by up to 0.4% and shifts atoms by up to 0.02 Å, which is averaged out in the structure that is given."]}, "run_times": {"this_property": ["r²SCAN+rVV10 relaxation in a fixed cell, 9 runs (26 atoms, 128 k-points, spin-polarised): from 17 s (1 step) to 38 s (6 steps) on 16 vCPUs (AMD EPYC), summing to 3.8 min.", "r²SCAN+rVV10 single point with band energies, 3 runs (26 atoms, 128 k-points, spin-polarised): from 15 s (bands at 41 k-points) to 25 s (bands at 60 k-points) on 16 vCPUs (AMD EPYC), summing to 58 s.", "Together these used 75 vCPU-minutes."]}}